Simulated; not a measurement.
{"formula": "RaEuSi4N7", "space_group": "P6_3mc", "property": "electric field gradients and quadrupole couplings", "method": {"name": "r²SCAN", "program": "dft", "known_error": "In our tests on 74 crystals, none a known magnet or with a U, 83 quadrupole couplings lay typically 10% from the measured ones, but small ones can be far off, and in four salts with nearly degenerate d orbitals Fe's Mössbauer splittings were mostly 1.6 to 3 times too large."}, "notes": ["The gradients are for atoms at rest. Vzz is the tensor's principal value of largest size. A coupling is the size of eQVzz/h, for the isotope's tabulated quadrupole moment Q (Stone, IAEA, INDC(NDS)-0833, 2021). A site's number counts its element's sites in the structure's order.", "Spin–orbit coupling is left out, which can move the gradients at and beside Eu. In our tests it moved some heavy elements' by next to nothing, and Bi's in Bi₂Se₃ by over half.", "We haven't compared a gradient at Ra with measurement, so the known error doesn't cover it.", "The remaining notes are on the crystal's structure and ground state.", "Nearly all the compounds of Ra from which the hull is built are copies of like elements' compounds, so a missing competing phase is likelier than usual.", "r²SCAN puts Eu's filled 4f levels too high, which narrows the gap of a compound of divalent Eu or closes it, and its volume can be 5% too small. It also binds trivalent Eu too weakly, by about 0.6 eV for each Eu atom beyond its usual error, in our test against measurement.", "Beside the open 4f shell of trivalent Ce, Eu or Yb, the gap in r²SCAN usually opens at the 4f levels, and was 4 to 8 times too narrow in our tests on five oxides.", "r²SCAN can choose the wrong magnetic order, or give one to a crystal that really has none."], "caution": "Some of these results are doubtful; see the notes after them.", "values": {"sites": {"Ra": {"Vzz_1e21_V_per_m2": -0.92, "asymmetry": 0.72}, "Eu": {"Vzz_1e21_V_per_m2": null}, "Si1": {"Vzz_1e21_V_per_m2": 3.95, "asymmetry": 0.05}, "Si2": {"Vzz_1e21_V_per_m2": 5.99, "asymmetry": 0.33}, "N1": {"Vzz_1e21_V_per_m2": -0.58, "asymmetry": 0.21, "Vzz_axis": "along c (towards a neighbouring Si)", "isotope": "14N", "quadrupole_coupling_size_MHz": 0.286, "highest_NQR_line_MHz": 0.23}, "N2": {"Vzz_1e21_V_per_m2": 3.03, "asymmetry": 0.3, "isotope": "14N", "quadrupole_coupling_size_MHz": 1.5, "highest_NQR_line_MHz": 1.24}, "N3": {"Vzz_1e21_V_per_m2": 3.83, "asymmetry": 0.26, "Vzz_axis": "at right angles to c", "isotope": "14N", "quadrupole_coupling_size_MHz": 1.89, "highest_NQR_line_MHz": 1.54}}}, "structure": {"cell": {"a": 6.126, "c": 9.999}, "sites": [["Ra", "2b", "1/3", "2/3", 0], ["Eu", "2b", "1/3", "2/3", 0.3736], ["Si", "2a", 0, 0, 0.454], ["Si", "6c", 0.1747, 0.8253, 0.6838], ["N", "2a", 0, 0, 0.2637], ["N", "6c", 0.1505, 0.8495, 0.5144], ["N", "6c", 0.4856, 0.5144, 0.7343]], "relaxed_in": "r²SCAN", "starting_structure": "a guess, made by putting other elements into another crystal's structure, with its cell estimated from like compounds, by learned potentials and a fit to DFT's volumes"}, "ground_state": {"method": "r²SCAN", "program": "dft", "energy_above_hull_meV_per_atom": 57, "magnetic_order": "ferromagnetic"}, "notes_on_the_results": {"notes": ["In 10²¹ V/m², Vzz comes out as +4.5 (asymmetry 0.93) at Eu. That isn't given as a value, since the f shell isn't half full, and this calculation can't be relied on for which of its orbitals are filled.", "By Löwdin's projections, N1's p orbital along the axis of Vzz holds 1.45 electrons, and the two across it 1.46 each on average; N2's p orbital along the axis of Vzz holds 1.41 electrons, and the two across it 1.55 each on average; N3's p orbital along the axis of Vzz holds 1.38 electrons, and the two across it 1.56 each on average. These counts move charge from anions to cations, so they compare only between sites with like neighbours, and to about 0.03 electron. In our tests an imbalance of under 0.2 electron followed the gradient poorly.", "The gradients are those of the magnetic state, whose order, uneven filling of the orbitals or slight distortion can give a site a gradient or an asymmetry that the structure's symmetry forbids. Where it makes a site's atoms differ, the largest is given. Vzz runs from +2.92 to +3.03 at N2 and from +5.80 to +5.99 at Si2. An NQR line leaves out the hyperfine field of that order, which would split it.", "Where the asymmetry is near 1, Vzz's sign and axis say little.", "The remaining notes are on the crystal's structure and ground state.", "Its Eu has a moment of about 6 μB, which marks it as trivalent, or nearly so. The real trivalent ion has no moment in its ground state, since its orbital moment, which is left out here, cancels its spin. r²SCAN also puts its one empty majority-spin 4f level at or just above the Fermi level, which closes any real gap or makes it far too narrow.", "A distortion to a lower symmetry strains the crystal by up to 0.4% and shifts atoms by up to 0.02 Å, which is averaged out in the structure that is given."]}, "run_times": {"this_property": ["r²SCAN single point with electric field gradients (26 atoms, 120 k-points, spin-polarised): 2.6 min on 16 vCPUs (Intel Xeon).", "r²SCAN single point (26 atoms, 120 k-points, spin-polarised): 3.0 min on 16 vCPUs (Intel Xeon).", "Together these used 91 vCPU-minutes."]}}